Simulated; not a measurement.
{"formula": "BaCO3", "space_group": "Pnma", "property": "lattice thermal conductivity", "of": {"temperature_K": 600}, "method": {"name": "the phonons' Boltzmann equation with three-phonon, four-phonon and isotope scattering, and wave-like tunnelling between branches, on forces from r²SCAN", "program": "The DFT code, phono3py 4.13 and FourPhonon 1.3, with our own scripts for the force constants", "known_error": "In our tests near 300 K, some in PBEsol, crystals that were too anharmonic for this method or had imaginary modes came out at 0.3 to 4 times the measured value."}, "notes": ["An element's sites are numbered in the order in which the structure lists them.", "Wavevectors q are in the reciprocal axes of the conventional cell.", "The remaining notes are on the crystal's structure and ground state.", "The gap in r²SCAN is typically 20 to 30% too narrow, by our tests."], "caution": "Some of these results are doubtful; see the notes after them.", "values": {"conductivity_W_per_m_K": null}, "structure": {"cell": {"a": 6.396, "b": 5.332, "c": 8.948}, "sites": [["Ba", "4c", 0.2458, 0.25, 0.0838], ["C", "4c", 0.0823, 0.25, 0.7441], ["O", "4c", 0.0892, 0.25, 0.6001], ["O", "8d", 0.0825, 0.0406, 0.8163]], "relaxed_in": "r²SCAN", "starting_structure": "a measured one from the Crystallography Open Database"}, "measured": ["The measured thermal conductivity of the lattice is 2.3 W/(m K), at 308 K, by the disk method, on a polycrystal (Diment and Pratt, U.S. Geological Survey Open-File Report 88-690, 1988).", "Defects scatter too, so a real sample's value tends to lie below a perfect crystal's."], "ground_state": {"method": "r²SCAN", "program": "dft", "energy_above_hull_meV_per_atom": 0, "magnetic_order": "none"}, "notes_on_the_results": {"notes": ["The conductivity isn't settled, since the calculation gives its phonons a mean width of 11.1% of their frequencies, which is too wide for the method, whose limit is 8%. That width may be the method's error, since the crystal has stiff bonds, with phonons up to 1528 cm⁻¹, and where such bonds swing, as in a molecular ion, this method can overstate four-phonon scattering. Without four-phonon scattering, whose calculated rates are unsure once they are so high, the mean width would be 2.6%. The fitted force constants give no imaginary phonon.", "The solution itself came to 1.30 W/(m K), as a mean over directions. That and the figures below may be far off, and count as no values. In our tests, crystals that were too anharmonic mostly came out at 0.4 to 0.9 times their measured conductivities, but CuI at 4 times. The force constants were fitted to the forces in 70 randomly displaced supercells, with Born charges found by perturbation theory with r²SCAN.", "By direction, the solution came to 1.11 W/(m K) along a, 1.38 along b and 1.40 along c.", "The heat capacity is 2.28 MJ/(m³ K). In displacements as large as classical thermal motion's, the cubic forces are 19% of the harmonic ones. The strongest bonds set that figure, which says little of a loosely held atom. Over all the modes, most of which carry little heat, the phonons' widths are on average 11.1% of their frequencies, and would be 2.6% without four-phonon scattering. Four-phonon collisions make 30% of the scattering of those that carry the heat.", "Half of the heat is carried by phonons below 50 cm⁻¹, and nine tenths below 118, in a spectrum that reaches 1528 and whose widest gap runs from 266 to 686. Half is carried by free paths of over 5.4 nm, in modes that hold 1.3% of the heat capacity. Half is carried by phonons that are faster than 2.3 km/s, and half by those that live longer than 2.4 ps. These medians follow whichever modes still carry the heat, so more scattering can raise them.", "By frequency, in steps of 20 cm⁻¹ from zero, the shares of the heat are 11, 28, 21, 14, 10, 7, 4 and 1%, with 5% above 160. By branch, counted from the lowest at each wavevector, the first 6 carry 18, 20, 24, 4, 6 and 4%, and the other 54 together 25%.", "These are the 8 modes with the largest shares of the heat on this mesh of 315 wavevectors, each with its number of equivalent wavevectors, its frequency, speed and lifetime, and their joint share: branch 3 at q = (1/7, 0, 0), ×2, 26 cm⁻¹, 3.5 km/s, 29 ps, 6.0%; branch 3 at q = (0, 0, 1/5), ×2, 35 cm⁻¹, 4.6 km/s, 10 ps, 3.7%; branch 3 at q = (0, 1/9, 0), ×2, 37 cm⁻¹, 5.1 km/s, 6.4 ps, 2.5%; branch 2 at q = (0, 1/9, 0), ×2, 17 cm⁻¹, 2.5 km/s, 24 ps, 2.3%; branch 3 at q = (1/7, 1/9, 1/5), ×8, 57 cm⁻¹, 4.2 km/s, 2.4 ps, 2.1%; branch 3 at q = (0, 1/9, 1/5), ×4, 50 cm⁻¹, 4.7 km/s, 3.3 ps, 2.1%; branch 3 at q = (1/7, 1/9, 0), ×4, 45 cm⁻¹, 4.5 km/s, 3.5 ps, 2.0%; branch 2 at q = (0, 1/9, 1/5), ×4, 25 cm⁻¹, 2.5 km/s, 11 ps, 1.9%. The modes nearest Γ also stand for the longer waves that the mesh misses, so their shares, and those of the lowest frequencies, depend on the mesh. The four-phonon rates are sampled at random, so the lifetime and share of a mode that is scattered mostly that way can be far off.", "It would be 53% higher without four-phonon scattering, the same with one isotope of each element, and the same by relaxation times. Tunnelling between modes gives 25% of it, or 0.32 W/(m K), which is left out of the shares of the heat above. Our own correction for the longest sound waves, which phono3py's mesh samples poorly, gives 11% of the conductivity. In grains of 100 nm, whose walls scatter every phonon, it is 1.15 W/(m K), or 88% as much. Of the heat in those grains, tunnelling aside, half is carried below 57 cm⁻¹ and nine tenths below 122, and the lowest three branches carry 56%. With the bulk crystal's tunnelling, the conductivity within such a grain is 0.94 W/(m K) along a, 1.26 along b and 1.25 along c. Tunnelling isn't calculated again for the mean values without four-phonon scattering, with one isotope of each element and in grains, but is held at 0.32 W/(m K).", "By the fitted force constants, the lowest optical mode at Γ is 73 cm⁻¹, with 72% of its kinetic energy on Ba and 22% on O (12% on O2 and 11% on O1); and the lowest mode of the waves that double the cell, at q = (0, 0, 1/2), is 43 cm⁻¹, moving the atoms mostly along a, with 74% of its kinetic energy on Ba and 22% on O (13% on O2).", "At 600 K its phonons are strongly damped. Heat then also shifts their frequencies, which is left out, and can change the value by a third or more. The widths and the four-phonon share may be too high, and the conductivity too low, since the crystal has stiff bonds, with phonons up to 1528 cm⁻¹, and where such bonds swing, as in a molecular ion, this method can overstate four-phonon scattering.", "A separate calculation of its harmonic spectrum, by frozen waves, found no imaginary mode at its own wavevectors."]}, "run_times": {"this_property": ["Drawing of randomly displaced supercells: 2 s on 4 vCPUs (AMD EPYC).", "r²SCAN single point, 60 runs: from 8 s (100 atoms, 2 k-points) to 23 s (100 atoms, 6 k-points) on 16 vCPUs (AMD EPYC), summing to 12 min.", "r²SCAN single point, 14 runs: from 16 s to 21 s (both of those: 60 atoms, 4 k-points) on 4 vCPUs (AMD EPYC), summing to 4.2 min.", "r²SCAN DFPT permittivity and Born charges with their ground state (20 atoms, 36 k-points, further k-points of its own for the field's response): 12 s on 16 vCPUs (AMD EPYC).", "phono3py and FourPhonon, phonon Boltzmann transport with three-phonon scattering and randomly sampled four-phonon processes, after a fit of force constants to given forces (20 atoms, 315 three-phonon q-points): 4.2 min on 16 vCPUs (AMD EPYC).", "Together these used 4.7 vCPU-hours."]}}